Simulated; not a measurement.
{"formula": "La8Si5As", "space_group": "I-4", "property": "relaxed structure and formation energy", "method": {"name": "r²SCAN", "program": "dft", "known_error": "On alloys and other crystals with few anions or none in our tests, it missed measured formation enthalpies by 0.05 eV per atom and volumes by 1.5% on average. Its competing phases and elements may have used any of our builds. Put on one zero, their energies agreed within 0.13 meV per atom in nine of ten, but about one magnetic run in fifty ended in another state."}, "notes": ["A learned potential took the relaxation's first steps, and DFT finished it. No distortion of lower symmetry was looked for, except any that an order of spins or orbitals brings, so the crystal may be unstable against one.", "The hull is built from a list of measured and predicted phases of these elements, in the same method. Most of those were relaxed by a learned potential and then loosely by DFT, which in a few left the potential's cell as it was.", "The states at the Fermi level are averaged over about 0.1 eV.", "A label such as La1 counts that element's sites, in the structure's order.", "Our list of phases has no other structure of this formula, so none was compared."], "structure": {"cell": {"a": 9.327, "c": 9.324}, "sites": [["La", "8g", 0.0663, 0.3161, 0.94], ["La", "8g", 0.0683, 0.1828, 0.3087], ["Si", "2a", 0, 0, 0], ["Si", "8g", 0.1253, 0.2489, 0.625], ["As", "2c", 0, 0.5, 0.25]], "relaxed_in": "r²SCAN", "before_relaxation": {"source": "a guess, made by putting other elements into another crystal's structure, and relaxing or resizing it with learned potentials", "space_group": "I-4", "cell": {"a": 9.227, "c": 9.23}, "sites": [["La", "8g", 0.0686, 0.3182, 0.9424], ["La", "8g", 0.0695, 0.1819, 0.3071], ["Si", "2a", 0, 0, 0], ["Si", "8g", 0.1242, 0.2493, 0.6247], ["As", "2c", 0, 0.5, 0.25]]}}, "values": {"formation_energy_eV_per_atom": -0.897, "energy_above_hull_meV_per_atom": 2, "cohesive_energy_eV_per_atom": 5.02, "band_gap_eV": 0.0, "states_at_fermi_level_per_eV_per_atom": 0.81, "unenhanced_sommerfeld_coefficient_mJ_per_K2_per_mol_of_atoms": 1.92, "density_g_per_cm3": 5.43, "volume_Å3_per_atom": 28.97, "magnetic_order": "none", "dimensions_of_bonding": 3, "is_polar": false, "nearest_neighbours_Å": {"La–Si": 3.05, "La–As": 3.08}, "neighbours": {"La1": "5 Si at 3.05 to 3.41 Å, 1 As at 3.42 Å and 5 La at 3.62 to 4.06 Å", "La2": "5 Si at 3.06 to 3.41 Å, 1 As at 3.08 Å and 5 La at 3.62 to 4.06 Å", "Si1": "8 La (4 at 3.06 and 4 at 3.41 Å)", "Si2": "8 La at 3.05 to 3.41 Å", "As": "8 La (4 at 3.08 and 4 at 3.42 Å)"}, "lowest_mixture_of_other_formulas": [{"formula": "La4Si3", "space_group": "I-43d", "share_of_atoms": 0.667, "formation_energy_eV_per_atom": -0.762, "structure_is_by_analogy": true}, {"formula": "La5Si3", "space_group": "I4/mcm", "share_of_atoms": 0.191, "formation_energy_eV_per_atom": -0.676, "structure_is_from": "the Materials Project"}, {"formula": "LaAs", "space_group": "Fm-3m", "share_of_atoms": 0.143, "formation_energy_eV_per_atom": -1.838, "structure_is_from": "the Materials Project"}], "energy_above_that_mixture_meV_per_atom": 2}, "notes_on_the_results": {"notes": ["The formation energy is relative to double hcp La, diamond Si and black As (not its usual form).", "The relaxed crystal is itself among the listed phases, one built by analogy with a form of La₈Ge₅As.", "No lower state came from starting with parallel spins."]}, "run_times": {"relaxation_and_ground_state": ["The learned potential PET-MAD, first guess at the structure, which DFT may not use (14 atoms): 12 s on 4 vCPUs (AMD EPYC).", "r²SCAN single point, 2 runs (14 atoms): 24 s (108 k-points, light settings) and 30 s (3×3×3 k-mesh, spin-polarised) on 4 vCPUs (AMD EPYC).", "r²SCAN single point, 3 runs (14 atoms): from 12 s to 18 s (both of those: 108 k-points, spin-polarised, light settings) on 16 vCPUs (AMD EPYC), summing to 45 s.", "r²SCAN relaxation (14 atoms, 96 k-points, 5 steps): 16 s on 16 vCPUs (AMD EPYC).", "r²SCAN single point with band energies (14 atoms, 108 k-points, bands at 89 k-points): 28 s on 16 vCPUs (AMD EPYC).", "Together these used 28 vCPU-minutes."]}}